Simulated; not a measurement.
{"formula": "YPt3B", "space_group": "P2_1/m", "property": "relaxed structure and formation energy", "method": {"name": "r²SCAN", "program": "our DFT code", "known_error": "On alloys and other crystals with few anions or none in our tests, it missed measured formation enthalpies by 0.05 eV per atom and volumes by 1.5% on average. Its competing phases and elements may have used any of our builds. Put on one zero, their energies agreed within 0.13 meV per atom in nine of ten, but about one magnetic run in fifty ended in another state."}, "notes": ["A learned potential took the relaxation's first steps, and DFT finished it. No distortion of lower symmetry was looked for, except any that an order of spins or orbitals brings, so the crystal may be unstable against one.", "The values with spin–orbit coupling rest on a further run, with no atom moved. All the others leave it out. In our tests on six compounds, our DFT code and VASP differed by 0.01 eV per atom on average in the coupling's effect on the formation energy.", "The hull is built from a list of measured and predicted phases of these elements, in the same method. Most of those were relaxed by a learned potential and then loosely by DFT, which in a few left the potential's cell as it was.", "In our tests the cohesive energies of 22 transition metals missed by 0.4 eV per atom on average, and a compound carries its elements' errors in proportion.", "The states at the Fermi level are averaged over about 0.1 eV.", "A label such as Pt1 counts that element's sites, in the structure's order.", "The formation energy is relative to hcp Y (ferromagnetic in r²SCAN, unlike the real metal; the moments lower that metal by about 40 meV per Y atom), fcc Pt and α-rhombohedral B."], "values": {"formation_energy_eV_per_atom": -0.921, "energy_above_hull_meV_per_atom": 85, "cohesive_energy_eV_per_atom": 6.39, "band_gap_eV": 0.0, "states_at_fermi_level_per_eV_per_atom": 0.24, "unenhanced_sommerfeld_coefficient_mJ_per_K2_per_mol_of_atoms": 0.56, "density_g_per_cm3": 14.43, "volume_Å3_per_atom": 15.76, "magnetic_order": "none", "formation_energy_with_spin_orbit_eV_per_atom": -0.888, "band_gap_with_spin_orbit_eV": 0.0, "states_at_fermi_level_with_spin_orbit_per_eV_per_atom": 0.22, "dimensions_of_bonding": 3, "is_polar": false, "nearest_neighbours_Å": {"Pt–B": 2.07, "Y–B": 2.86}, "neighbours": {"Y": "4 B (1 at 2.86, 1 at 2.99 and 2 at 3.21 Å) and 12 Pt at 2.87 to 3.31 Å", "Pt1": "1 B at 2.07 Å, 6 Pt (2 at 2.84, 2 at 2.92 and 2 at 3.05 Å) and 4 Y (2 at 2.87, 1 at 3.00 and 1 at 3.11 Å)", "Pt2": "2 B at 2.14 and 2.21 Å (93° apart), 7 Pt at 2.73 to 3.13 Å and 4 Y at 2.98 to 3.31 Å", "B": "5 Pt (1 at 2.07, 2 at 2.14 and 2 at 2.21 Å) and 2 Y at 2.86 and 2.99 Å"}, "shortest_distances_of_other_pairs_Å": {"Y–Y": 3.74}, "lowest_mixture_of_other_formulas": [{"formula": "YPt2B", "space_group": "P6_222", "share_of_atoms": 0.4, "formation_energy_eV_per_atom": -1.099, "structure_is_from": "the Materials Project"}, {"formula": "Y2Pt6B", "space_group": "R-3m", "share_of_atoms": 0.3, "formation_energy_eV_per_atom": -1.05, "structure_is_from": "Alexandria"}, {"formula": "YPt6B2", "space_group": "P6/mmm", "share_of_atoms": 0.3, "formation_energy_eV_per_atom": -0.752, "structure_is_by_analogy": true}], "energy_above_that_mixture_meV_per_atom": 59}, "structure": {"cell": {"a": 5.268, "b": 5.594, "c": 5.384, "beta": 96.5}, "sites": [["Y", "2e", 0.1414, 0.25, 0.2], ["Pt", "2e", 0.8665, 0.25, 0.6809], ["Pt", "4f", 0.36, 0.0062, 0.7416], ["B", "2e", 0.6284, 0.25, 0.962]], "relaxed_in": "r²SCAN", "before_relaxation": {"source": "a calculated one from the Alexandria database", "space_group": "P2_1/m", "cell": {"a": 5.308, "b": 5.629, "c": 5.43, "beta": 96.52}, "sites": [["Y", "2e", 0.1417, 0.25, 0.1973], ["Pt", "2e", 0.8658, 0.25, 0.6794], ["Pt", "4f", 0.3589, 0.0058, 0.7426], ["B", "2e", 0.6286, 0.25, 0.9607]]}}, "notes_on_the_results": {"notes": ["The crystal lies 85 meV per atom above another structure of this formula, one built by analogy with a form of CePt₃B, in space group P4mm. That structure has a formation energy of −1.007 eV per atom and 15.8 Å³ per atom, and is listed with 5 atoms in its primitive cell. On its own mesh of k-points, that structure's gap is zero in r²SCAN.", "No lower state came from starting with parallel spins.", "Its electrons could fill whole bands, but these overlap the next by at least 1.13 eV."]}, "run_times": {"relaxation_and_ground_state": ["The learned potential PET-MAD, first guess at the structure, which DFT may not use (10 atoms): 9 s on 4 vCPUs (AMD EPYC).", "Our DFT code, r²SCAN single point, 2 runs (10 atoms): 14 s (60 k-points, spin-polarised) and 22 s (200 k-points, light settings) on 4 vCPUs (Intel Xeon).", "Our DFT code, r²SCAN single point, 3 runs (10 atoms): from 11 s (200 k-points, spin-polarised, light settings) to 15 s (540 k-points) on 16 vCPUs (Intel Xeon), summing to 41 s.", "Our DFT code, r²SCAN relaxation (10 atoms, 240 k-points, 7 steps): 22 s on 16 vCPUs (Intel Xeon).", "Our DFT code, r²SCAN single point with band energies (10 atoms, 300 k-points, bands at 380 k-points): 19 s on 16 vCPUs (Intel Xeon).", "Our DFT code, r²SCAN single point with density of states (10 atoms, 126 k-points, 1,008-point k-mesh for the density of states): 16 s on 16 vCPUs (Intel Xeon).", "Our DFT code, r²SCAN+SOC single point with density of states (10 atoms, 126 k-points, 1,008-point k-mesh for the density of states): 51 s on 16 vCPUs (Intel Xeon).", "Together these used 43 vCPU-minutes."]}}